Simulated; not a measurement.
{"formula": "RbK3Au2Bi2", "space_group": "Pm", "property": "orbital make-up of the electronic states", "method": {"name": "r²SCAN+rVV10, with Löwdin's projections of the states", "program": "our DFT code", "known_error": "In our tests on 61 crystals, our DFT code and VASP agreed within 0.05 eV on a centre and 1 point on a share nine times in ten, but another choice of orbitals often changes a share by 10 to 60% of itself, and typically moves a centre by 0.1 eV, or by 0.3 for an early metal's d and 0.7 for a metal's p."}, "notes": ["Our DFT code projects the states on free atoms' orbitals, made orthogonal by Löwdin's method, and our own script averages over energy, so counts and shares are approximate.", "A shell's centre is the mean energy of the middle 80% of its filled states, over all its element's atoms, and its marks are the means around their 10% and 90% points. Its count includes its share of the bonds, so a formally empty shell has one too.", "The shares of the highest filled and the lowest empty state are means over any states that are degenerate with them. Those within 0.3 eV can differ, since a flatter band nearby can outweigh that state.", "These states are calculated without spin–orbit coupling, which would split Au 5d, Bi 6p and Rb 4p.", "The remaining notes are on the crystal's structure and ground state.", "Without spin–orbit coupling, the gap in r²SCAN+rVV10 of a compound of Pb, Bi or Po can be far wider than the real one, as it is in PbTe and Bi₂Te₃.", "With spin–orbit coupling a gap in r²SCAN+rVV10 is usually too narrow, so it needn't be nearer the real one than the gap without."], "caution": "Some of these results are doubtful; see the notes after them.", "structure": {"cell": {"a": 6.467, "b": 6.666, "c": 6.852, "beta": 107.37}, "sites": [["Rb", "1a", 0, 0, 0], ["K", "1a", 0.3486, 0, 0.6732], ["K", "1b", 0.6631, 0.5, 0.6196], ["K", "1b", 1.0147, 0.5, 0.2912], ["Au", "2c", 0.5136, 0.2555, 0.1447], ["Bi", "1a", 0.7695, 0, 0.4291], ["Bi", "1b", 0.2392, 0.5, 0.8603]], "relaxed_in": "r²SCAN+rVV10", "starting_structure": "a calculated one from the Open Quantum Materials Database"}, "values": {"filled_shells": {"Rb 4p": {"electrons_per_atom": 6.0, "centre_eV": -12.09, "lower_mark_eV": -12.1, "upper_mark_eV": -12.1}, "K 3p": {"electrons_per_atom": 6.0, "centre_eV": -14.86, "lower_mark_eV": -15.0, "upper_mark_eV": -14.7}, "Au 5d": {"electrons_per_atom": 9.8, "centre_eV": -3.6, "lower_mark_eV": -4.3, "upper_mark_eV": -2.9}, "Bi 6s": {"electrons_per_atom": 1.8, "centre_eV": -10.17, "lower_mark_eV": -10.5, "upper_mark_eV": -7.4}, "Bi 6p": {"electrons_per_atom": 4.3, "centre_eV": -1.3, "lower_mark_eV": -4.1, "upper_mark_eV": -0.2}}, "shares_within_0.3_eV_of_the_valence_band_top_percent": {"Bi 6p": 80, "Au 5d": 9, "the rest": 11}, "shares_within_0.3_eV_of_the_conduction_band_bottom_percent": {"Bi 6p": 8, "Bi 6s": 3, "Au 5d": 2, "the rest": 87}, "shares_of_the_highest_filled_state_percent": {"Bi 6p": 81, "Au 5d": 10, "the rest": 9}, "shares_of_the_lowest_empty_state_percent": {"Bi 6p": 4, "Bi 6s": 4, "Au 5d": 2, "the rest": 90}}, "ground_state": {"method": "r²SCAN+rVV10", "program": "our DFT code", "energy_above_hull_meV_per_atom": 3, "magnetic_order": "none"}, "notes_on_the_results": {"notes": ["Energies are from the valence-band top, and states are counted down to −12 eV, or −17 for Rb 4p, K 3p, Bi 6s and Bi 6p. A shell may have gaps between its marks, so its centre is a mean and needn't be a level. Weight in a distant band can pull a mark far out, and the centre too.", "The highest energy at which Rb 4p holds most of the states is −12.04 eV, and the next band begins 1.40 eV above that. The highest energy at which K 3p holds most of the states is −14.69 eV, and the next band begins 2.55 eV above that.", "The rest of the states lies in shells that aren't named, such as most elements' outer s, or in no orbital, as between the atoms. At the conduction-band bottom it is so large that the named shells are a poor description. Most metals' empty p shells aren't projected on, so their neighbours' counts and shares take in part of that weight."]}, "run_times": {"this_property": ["Our DFT code, r²SCAN+rVV10 single point with density of states (8 atoms, 4×4×4 k-mesh, 9×9×9 k-mesh for the density of states): 41 s on 16 vCPUs (AMD EPYC)."]}}